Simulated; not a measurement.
{"formula": "La3InSn3", "space_group": "C2/m", "property": "orbital make-up of the electronic states", "method": {"name": "r²SCAN, with Löwdin's projections of the states", "program": "our DFT code", "known_error": "In our tests on 61 crystals, our DFT code and VASP agreed within 0.05 eV on a centre and 1 point on a share nine times in ten, but another choice of orbitals often changes a share by 10 to 60% of itself, and typically moves a centre by 0.1 eV, or by 0.3 for an early metal's d and 0.7 for a metal's p."}, "notes": ["Our DFT code projects the states on free atoms' orbitals, made orthogonal by Löwdin's method, and our own script averages over energy, so counts and shares are approximate.", "A shell's centre is the mean energy of the middle 80% of its filled states, over all its element's atoms, and its marks are the means around their 10% and 90% points. Its count includes its share of the bonds, so a formally empty shell has one too.", "Energies are from the Fermi level, and states are counted down to −12 eV, or −17 for La 5d, In 5s, In 5p, Sn 5s and Sn 5p. A shell may have gaps between its marks, so its centre is a mean and needn't be a level. Weight in a distant band can pull a mark far out, and the centre too.", "Densities of states are of both spins, and are converged to about 5%, except beside narrow peaks and in dips. Those at the Fermi level are averaged over about 0.1 eV, so beside a steep edge they take in its tail.", "The rest of the states lies in shells that aren't named, such as most elements' outer s, or in no orbital, as between the atoms. Most metals' empty p shells aren't projected on, so their neighbours' counts and shares take in part of that weight.", "The d shell of La is wide enough to take in part of the neighbours' states, so its weight in the filled states and at the Fermi level can be too high.", "The f shell of La is empty in the free atom, so its count is mixed in from other states, and its weight in the filled states and at the Fermi level depends much on the projection.", "These states are calculated without spin–orbit coupling, which would split In 5p and Sn 5p."], "structure": {"cell": {"a": 12.147, "b": 4.745, "c": 15.67, "beta": 107.25}, "sites": [["La", "4i", 0.013, 0, 0.3766], ["La", "4i", 0.1065, 0, 0.9232], ["La", "4i", 0.2303, 0, 0.2271], ["In", "4i", 0.2725, 0, 0.6217], ["Sn", "4i", 0.3667, 0, 0.4589], ["Sn", "4i", 0.3826, 0, 0.9238], ["Sn", "4i", 0.4971, 0, 0.777]], "relaxed_in": "r²SCAN", "starting_structure": "a calculated one from the Alexandria database"}, "values": {"filled_shells": {"La 5d": {"electrons_per_atom": 2.2, "centre_eV": -1.68, "lower_mark_eV": -6.0, "upper_mark_eV": -0.2}, "La 4f": {"electrons_per_atom": 0.1, "centre_eV": -1.39, "lower_mark_eV": -4.4, "upper_mark_eV": -0.2}, "In 5s": {"electrons_per_atom": 1.1, "centre_eV": -5.78, "lower_mark_eV": -8.7, "upper_mark_eV": -2.4}, "In 5p": {"electrons_per_atom": 2.0, "centre_eV": -2.87, "lower_mark_eV": -7.8, "upper_mark_eV": -0.7}, "Sn 5s": {"electrons_per_atom": 1.3, "centre_eV": -7.31, "lower_mark_eV": -8.8, "upper_mark_eV": -4.3}, "Sn 5p": {"electrons_per_atom": 2.7, "centre_eV": -2.15, "lower_mark_eV": -5.0, "upper_mark_eV": -0.7}}, "states_at_the_fermi_level_per_eV_per_atom": 0.72, "mean_states_per_eV_per_atom_in_ranges_from_the_fermi_level": {"−1.5 to 0 eV": 0.65, "−0.3 to 0 eV": 0.82, "0 to 0.3 eV": 0.54, "0 to 1.5 eV": 0.79}, "shares_at_the_fermi_level_percent": {"La 5d": 64, "Sn 5p": 20, "La 4f": 5, "In 5p": 4, "Sn 5s": 1, "In 5s": 1, "the rest": 4}, "states_at_the_fermi_level_per_eV_per_atom_of_its_element": {"La 5d": 1.07, "La 4f": 0.087, "In 5s": 0.047, "In 5p": 0.21, "Sn 5s": 0.022, "Sn 5p": 0.34}}, "ground_state": {"method": "r²SCAN", "program": "our DFT code", "energy_above_hull_meV_per_atom": 51, "magnetic_order": "none"}, "notes_on_the_results": {"notes": ["Within 1.5 eV of the Fermi level the density of states, per eV and atom and averaged over about 0.1 eV, is highest (1.67) at the upper end of that range. Within 1.5 eV of the Fermi level it is lowest (0.37) at −1.05 eV."]}, "run_times": {"this_property": ["Our DFT code, r²SCAN single point with density of states (14 atoms, 8×8×8 k-mesh, 15×15×15 k-mesh for the density of states): 4.7 min on 16 vCPUs (AMD EPYC)."]}}